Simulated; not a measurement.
{"formula": "Li2CaNpF8", "space_group": "C2", "property": "magnetic ground state among collinear orders", "method": {"name": "r²SCAN+U (U = 1 eV on Np)", "program": "dft", "known_error": "Our tests don't give its error for the magnetic order of a compound of Np or Pu, and it can choose the wrong order, or give one to a crystal that really has none."}, "notes": ["The moments are spins alone, and a site's is that within a sphere whose radius is about 0.4 of its atom's shortest bond.", "The values with spin–orbit coupling rest on a further run, with no atom moved and the spins started along c. All the others leave it out. A small change in an actinide's spin doesn't show that the coupling matters little.", "The moments on neptunium are the spins alone, without the orbital moment, which opposes the spin and is usually as large or larger. The real moments on neptunium, and their order, may be quite different, or they may vanish.", "With spin–orbit coupling a gap in r²SCAN+U is usually too narrow, so it needn't be nearer the real one than the gap without."], "caution": "Some of these results are doubtful; see the notes after them.", "structure": {"cell": {"a": 7.287, "b": 10.956, "c": 5.158, "beta": 134.06}, "sites": [["Li", "2a", 0, 0, 0], ["Li", "2b", 0, 0.2338, 0.5], ["Ca", "2a", 0, 0.4923, 0], ["Np", "2b", 0, 0.7459, 0.5], ["F", "4c", 0.153, 0.9067, 0.8794], ["F", "4c", 0.1616, 0.3189, 0.3847], ["F", "4c", 0.2236, 0.5785, 0.5612], ["F", "4c", 0.2242, 0.6609, 0.0515]], "relaxed_in": "r²SCAN+U (U = 1 eV on Np)", "starting_structure": "a calculated one from the Alexandria database"}, "values": {"magnetic_order": "ferromagnetic", "kind_of_order_is_decided_in_this_method": false, "net_moment_μB_per_formula_unit": 3.0, "magnetisation_T": 0.24, "site_moments_μB": {"Np": 2.62}, "with_spin_orbit": {"sizes_of_spin_moments_μB": {"Np": 2.49}, "net_spin_moment_μB_per_formula_unit": 2.87}, "without_it_on_the_same_k_points": {"sizes_of_spin_moments_μB": {"Np": 2.62}, "net_spin_moment_μB_per_formula_unit": 3.0}}, "ground_state": {"method": "r²SCAN+U", "program": "dft", "energy_above_hull_meV_per_atom": 0}, "notes_on_the_results": {"notes": ["The lowest orders that were compared lie within 1 meV per magnetic atom of each other, so in this method the crystal would order only below about 10 K, if at all, unless other pairs of spins couple more strongly.", "The magnetic order is undecided, since the lowest states are too close to rank with confidence. One of them has opposed spins and no net moment, and the values are for another.", "This is the lowest state found from seven collinear starts. With the full k-points, and relaxed only where that promised a gain, the best other state, in which the share of Np–Np pairs that are opposed is all at 5.16 Å, all at 5.24 Å and all at 6.58 Å, lies within 0.1 meV per Np of it.", "The electrons with a U may settle in several states, and this is the lowest that a search found in this cell. An order of f orbitals can distort a crystal far more here than it really does."]}}